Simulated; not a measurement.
{"material": "amorphous SiO₂/largely crystalline HfO₂ with an oxide layer of 50% La and 50% Na, at 10.9×10¹⁴ cations/cm²", "family": "thinner and thicker dipole layers between amorphous silica and largely crystalline hafnia", "design": {"dopant": "Na", "codopant": "La", "share": 50, "cations": 12}, "added_cations_1e14_per_cm2": {"La": 5.44, "Na": 5.44}, "method": "Learned potentials made this structure. NEP89 quenched the two films, and PET-MAD relaxed them, and then, with every mass set to 25 u, melted the middle of the stack at 5000 K, held it at 3200 K for 4.5 ps, cooled it to 1400 K in 9 ps and then to 100 K, and relaxed it. r²SCAN at 500 eV (PAW, Γ point, dipole correction) then relaxed it for up to 12 steps, towards 0.12 eV/Å. Atoms tagged 0 stayed where the potentials put them, and those tagged 2 moved as one body. The undoped stacks' and crystalline oxides' values were calculated beforehand in the DFT code, with the same PAW files. A threshold shift is the vacuum step of a blank, which is the same stack with a layer of HfO₂, less this stack's. The blank's layer has as many cations as this one. What HSE06 adds to the blank is taken from a blank with eight. No cell was tested for whether bonds still join the silica to the hafnia.", "check_against_measurements": "At this dose the method failed its check. With La, Al and Y, mean shifts from the blank were 0.37 V off, where predicting no shift gives 0.29, though the three came out in the measured order. From the stack with no layer, which wasn't the check's zero, they were 0.20 V off. The measured values were interpolated or scaled from other doses, and the other elements and quantities are unchecked at this one. Measured with La alone, in other stacks: −55 mV for each 10¹⁴/cm² (Suarez-Segovia et al., IEEE Electron Device Letters), and −0.35 V from a cap of unknown dose (Sato et al., VLSI Symposium 2008). No measured shift was compared for Na.", "limits": "There is no silicon channel, gate metal or fixed charge, and the layer was put at the interface by hand. The potentials have no explicit long-range electrostatics. PET-MAD's energies favour large dipoles more than r²SCAN's do, so it probably exaggerates differences between layers. The slab's free faces can set its gap. The melt's height is fixed by an assumed volume for each oxide, which the added thickness mostly repeats.", "note": "This is one small glass. Its step scatters from glass to glass by 0.6 to 1.2 V, depending on the layer, so only the mean of many is a prediction. A state's shares are as the DFT code divides it among the atoms, and another division would give other shares.", "zero_of_the_shifts": "The blank only adds HfO₂ to HfO₂, which should shift nothing, yet its vacuum step lies 0.41 ± 0.05 V from that of the stack with no layer, for an unknown cause. So the zero of these shifts is unsure by about that much, and those from the blank were mostly more negative than the measured ones.", "threshold_shift_of_all_cells_V": {"mean": -1.613, "standard_error": 0.081, "cells": 126, "mean_from_the_stack_with_no_layer": -1.198}, "r2SCAN": {"vacuum_step_hafnia_less_silica_eV": -0.915, "slab_gap_eV": 3.821, "highest_filled_state_shares": {"O": 0.94, "Si": 0.04, "Hf": 0.0, "La": 0.0, "Na": 0.02}, "lowest_empty_state_shares": {"O": 0.39, "Si": 0.0, "Hf": 0.6, "La": 0.01, "Na": 0.0}, "threshold_shift_V": -0.801, "largest_force_left_eV_per_angstrom": 0.338, "dopants": {"La": {"effective_coordination_number": 5.13, "oxygen_bond_angstrom": 2.404, "share_of_its_oxygens_on_Si": 0.54, "share_of_its_oxygens_on_Hf": 0.46}, "Na": {"effective_coordination_number": 4.2, "oxygen_bond_angstrom": 2.381, "share_of_its_oxygens_on_Si": 0.78, "share_of_its_oxygens_on_Hf": 0.35}}, "Si_O_Si_bridges": 40, "oxygens_on_one_Si": 16, "O_O_bonds": 0}, "structure_from_the_learned_potentials": {"cell_angstrom": [10.5, 10.5, 30.0], "elements": "O O Si O O O O O O Si Si Si Si O O Si O Si O O O Si Si O O Si O O Si O O O O Si O Si Si O O Si O O O O O O O O Si O O O Si O O O O Si Si Si Si O Si Si O O O O O Si O O Hf O O Hf O Hf Hf O O O Hf Hf O O Hf O Hf O Hf O O O Hf O Hf O O O O O Hf O O O O O O O O O O O O O O O O Hf O O Hf Hf O O O Hf O O Hf Hf O O O Hf O O Hf Hf O Hf Hf Hf La La O Na O O La Na Na O O O O La Na O O La O Na O Na O La", "tags": "110010010100100011101110111010101001111001101001011001010110000100111010212121212121211122222212111112212222111211112111111211222211222212212122111111111111111111111111", "positions_angstrom": [[3.728, 9.764, 16.007], [4.357, 8.443, 9.964], [0.344, 5.976, 6.266], [9.718, 9.804, 5.455], [2.898, 2.343, 9.081], [4.152, 6.838, 7.953], [7.251, 0.693, 5.339], [7.712, 3.19, 10.417], [0.529, 8.757, 7.574], [2.666, 6.928, 13.103], [0.458, 9.596, 8.946], [3.5, 6.407, 6.526], [3.753, 4.378, 12.119], [6.832, 5.11, 6.816], [0.654, 3.058, 7.998], [5.507, 4.121, 6.685], [7.096, 0.325, 9.72], [7.723, 6.324, 13.227], [7.773, 5.527, 9.19], [6.113, 8.684, 7.959], [2.298, 1.568, 13.068], [4.334, 3.055, 9.453], [8.236, 4.798, 10.586], [4.323, 5.068, 6.069], [3.36, 9.996, 11.76], [2.841, 8.414, 15.697], [4.811, 1.72, 15.034], [5.189, 3.599, 8.193], [1.261, 2.009, 9.136], [5.562, 2.706, 5.813], [7.377, 5.519, 11.846], [8.28, 10.356, 7.542], [7.083, 1.29, 12.086], [6.818, 10.139, 8.226], [4.544, 0.043, 5.423], [7.003, 8.46, 14.2], [4.896, 3.344, 14.743], [3.383, 7.85, 14.245], [9.837, 9.157, 9.971], [5.759, 1.071, 5.976], [3.595, 9.379, 7.573], [2.183, 3.989, 12.113], [5.272, 2.018, 10.306], [9.48, 6.137, 7.196], [1.348, 8.984, 15.547], [8.721, 3.647, 7.546], [3.735, 7.748, 5.564], [1.896, 9.23, 9.659], [0.486, 8.895, 5.939], [0.882, 2.268, 10.719], [9.764, 5.056, 10.851], [1.92, 6.02, 6.744], [4.563, 8.34, 8.377], [0.11, 2.954, 13.396], [1.916, 9.595, 5.495], [4.108, 4.285, 10.515], [0.292, 7.362, 5.37], [2.971, 8.857, 10.763], [6.896, 1.771, 10.576], [8.717, 0.44, 6.071], [3.476, 9.358, 5.945], [0.119, 4.393, 5.788], [10.071, 3.192, 6.782], [1.286, 2.615, 12.361], [9.642, 1.796, 6.069], [0.574, 0.648, 8.57], [3.115, 7.262, 16.805], [7.576, 8.885, 15.658], [2.313, 2.067, 17.353], [8.234, 5.179, 7.683], [8.725, 5.484, 14.136], [5.866, 0.78, 7.572], [6.645, 5.844, 23.134], [6.375, 3.219, 20.537], [4.896, 6.957, 22.843], [6.646, 6.912, 18.937], [6.643, 4.471, 24.606], [4.874, 4.578, 20.57], [1.397, 3.18, 24.234], [10.07, 8.081, 20.647], [3.146, 4.471, 24.605], [8.157, 0.131, 18.752], [8.396, 8.43, 24.23], [2.84, 1.465, 19.221], [1.398, 9.686, 22.648], [1.14, 2.554, 19.888], [7.444, 4.237, 16.78], [6.653, 2.557, 17.591], [3.144, 5.844, 23.132], [3.145, 9.721, 24.606], [10.146, 0.597, 23.13], [10.146, 4.474, 24.607], [3.146, 2.03, 24.661], [6.646, 7.28, 24.659], [1.233, 9.362, 20.492], [1.397, 4.435, 22.65], [10.189, 6.615, 19.003], [6.655, 8.38, 20.556], [2.326, 7.621, 11.646], [3.521, 3.314, 19.855], [10.217, 6.569, 16.979], [8.394, 4.435, 22.651], [8.396, 3.18, 24.234], [10.182, 5.234, 20.792], [10.146, 2.032, 24.658], [3.145, 7.28, 24.657], [4.896, 1.709, 22.844], [10.146, 7.283, 24.658], [8.661, 2.587, 19.749], [1.625, 5.464, 18.865], [6.662, 5.734, 20.887], [8.394, 9.685, 22.646], [10.101, 0.14, 20.984], [1.403, 0.071, 18.913], [3.754, 4.213, 15.4], [1.237, 7.986, 18.834], [8.395, 6.96, 22.843], [3.14, 5.631, 21.07], [3.2, 8.397, 20.447], [6.861, 1.614, 19.397], [3.176, 0.392, 20.98], [6.641, 0.37, 21.007], [8.233, 4.301, 20.566], [6.645, 0.594, 23.134], [5.044, 8.302, 18.619], [8.48, 7.948, 18.714], [10.145, 9.723, 24.6], [1.397, 8.43, 24.23], [4.895, 9.682, 22.649], [1.397, 1.712, 22.843], [8.466, 9.383, 20.442], [1.597, 4.334, 20.516], [4.897, 4.433, 22.648], [6.646, 2.03, 24.66], [6.646, 9.721, 24.605], [4.896, 8.428, 24.233], [3.855, 5.863, 12.707], [8.395, 1.711, 22.843], [3.145, 0.595, 23.134], [3.152, 7.142, 18.842], [1.395, 6.96, 22.842], [4.943, 9.54, 20.398], [10.145, 5.846, 23.134], [4.897, 3.179, 24.232], [9.737, 8.879, 16.644], [1.868, 0.928, 15.377], [4.931, 0.618, 18.907], [10.355, 7.345, 11.366], [6.639, 6.043, 17.097], [8.201, 7.979, 13.055], [4.753, 0.809, 12.726], [3.293, 4.172, 17.53], [8.356, 9.818, 11.421], [4.737, 5.738, 18.946], [4.712, 3.407, 13.03], [5.986, 9.645, 13.89], [6.412, 6.897, 14.082], [10.179, 1.81, 18.168], [4.893, 6.22, 15.56], [10.286, 0.591, 16.257], [6.43, 3.829, 15.057], [0.22, 5.031, 15.164], [8.326, 5.306, 18.864], [8.326, 3.065, 13.323], [9.31, 3.67, 16.566], [1.259, 4.791, 10.079], [1.294, 6.355, 13.658], [5.755, 0.056, 16.462]]}, "structure_after_r2SCAN": {"cell_angstrom": [10.5, 10.5, 30.0], "elements": "O O Si O O O O O O Si Si Si Si O O Si O Si O O O Si Si O O Si O O Si O O O O Si O Si Si O O Si O O O O O O O O Si O O O Si O O O O Si Si Si Si O Si Si O O O O O Si O O Hf O O Hf O Hf Hf O O O Hf Hf O O Hf O Hf O Hf O O O Hf O Hf O O O O O Hf O O O O O O O O O O O O O O O O Hf O O Hf Hf O O O Hf O O Hf Hf O O O Hf O O Hf Hf O Hf Hf Hf La La O Na O O La Na Na O O O O La Na O O La O Na O Na O La", "tags": "110010010100100011101110111010101001111001101001011001010110000100111010212121212121211122222212111112212222111211112111111211222211222212212122111111111111111111111111", "positions_angstrom": [[3.388, 9.537, 15.628], [4.344, 8.492, 9.967], [0.344, 5.976, 6.266], [9.718, 9.804, 5.455], [2.901, 2.214, 9.013], [4.152, 6.838, 7.953], [7.251, 0.693, 5.339], [7.776, 3.034, 10.185], [0.529, 8.757, 7.574], [2.507, 6.659, 12.807], [0.458, 9.596, 8.946], [3.5, 6.407, 6.526], [3.67, 4.189, 11.976], [6.832, 5.11, 6.816], [0.654, 3.058, 7.998], [5.507, 4.121, 6.685], [7.069, 0.228, 9.731], [7.638, 5.927, 13.186], [7.783, 5.492, 9.196], [6.113, 8.684, 7.959], [2.282, 1.41, 12.719], [4.313, 2.963, 9.375], [8.303, 4.599, 10.487], [4.323, 5.068, 6.069], [3.071, 9.532, 12.003], [2.527, 8.189, 15.294], [4.764, 1.405, 14.665], [5.189, 3.599, 8.193], [1.252, 2.0, 9.09], [5.562, 2.706, 5.813], [7.43, 5.117, 11.807], [8.28, 10.356, 7.542], [7.069, 1.282, 12.04], [6.818, 10.139, 8.226], [4.544, 0.043, 5.423], [6.827, 8.126, 13.785], [4.822, 3.035, 14.422], [3.194, 7.61, 13.925], [9.838, 9.12, 9.962], [5.759, 1.071, 5.976], [3.595, 9.379, 7.573], [2.085, 3.893, 12.013], [5.272, 1.938, 10.208], [9.48, 6.137, 7.196], [1.036, 8.724, 15.052], [8.721, 3.647, 7.546], [3.735, 7.748, 5.564], [1.912, 9.261, 9.628], [0.486, 8.895, 5.939], [0.778, 2.228, 10.621], [9.824, 4.898, 10.732], [1.92, 6.02, 6.744], [4.563, 8.34, 8.377], [0.122, 2.69, 13.338], [1.916, 9.595, 5.495], [3.984, 4.2, 10.374], [0.292, 7.362, 5.37], [2.873, 8.655, 10.729], [6.905, 1.708, 10.525], [8.717, 0.44, 6.071], [3.476, 9.358, 5.945], [0.119, 4.393, 5.788], [10.071, 3.192, 6.782], [1.234, 2.505, 12.192], [9.642, 1.796, 6.069], [0.574, 0.648, 8.57], [2.757, 6.999, 16.375], [7.153, 8.658, 15.285], [1.985, 1.914, 16.801], [8.234, 5.179, 7.683], [8.478, 5.113, 14.276], [5.866, 0.78, 7.572], [6.349, 5.643, 22.556], [6.083, 3.04, 20.015], [4.601, 6.757, 22.265], [6.337, 6.745, 18.405], [6.348, 4.27, 24.028], [4.594, 4.385, 20.005], [1.102, 2.98, 23.656], [9.764, 7.901, 20.149], [2.851, 4.271, 24.027], [7.804, -0.066, 18.158], [8.101, 8.23, 23.652], [2.52, 1.28, 18.643], [1.103, 9.485, 22.07], [0.859, 2.334, 19.349], [7.442, 4.242, 16.252], [6.606, 2.587, 17.165], [2.849, 5.643, 22.554], [2.85, 9.52, 24.028], [9.85, 0.397, 22.552], [9.85, 4.273, 24.029], [2.851, 1.83, 24.083], [6.351, 7.08, 24.081], [0.945, 9.181, 19.936], [1.102, 4.234, 22.072], [9.878, 6.438, 18.544], [6.348, 8.194, 20.029], [2.253, 7.209, 11.25], [3.232, 3.123, 19.302], [9.935, 6.376, 16.524], [8.099, 4.235, 22.073], [8.101, 2.979, 23.656], [9.901, 5.05, 20.256], [9.851, 1.832, 24.08], [2.85, 7.079, 24.079], [4.601, 1.508, 22.266], [9.851, 7.082, 24.08], [8.401, 2.346, 19.352], [1.329, 5.233, 18.297], [6.369, 5.549, 20.318], [8.099, 9.484, 22.068], [9.804, -0.043, 20.389], [1.124, -0.149, 18.324], [3.644, 3.899, 15.038], [0.951, 7.77, 18.368], [8.1, 6.759, 22.265], [2.843, 5.468, 20.468], [2.937, 8.216, 19.922], [6.592, 1.492, 18.833], [2.87, 0.204, 20.404], [6.36, 0.185, 20.442], [7.943, 4.096, 20.008], [6.35, 0.394, 22.556], [4.785, 8.173, 18.051], [8.198, 7.767, 18.214], [9.85, 9.523, 24.022], [1.102, 8.23, 23.652], [4.6, 9.481, 22.071], [1.102, 1.511, 22.265], [8.151, 9.21, 19.882], [1.307, 4.116, 19.946], [4.601, 4.232, 22.07], [6.351, 1.83, 24.082], [6.351, 9.521, 24.027], [4.601, 8.227, 23.654], [3.786, 5.649, 12.599], [8.1, 1.51, 22.264], [2.85, 0.394, 22.556], [2.827, 6.89, 18.403], [1.1, 6.76, 22.264], [4.657, 9.38, 19.849], [9.85, 5.645, 22.556], [4.601, 2.979, 23.654], [9.41, 8.647, 16.091], [1.542, 0.673, 14.884], [4.657, 0.484, 18.362], [10.198, 7.19, 11.369], [6.42, 5.94, 16.583], [8.243, 7.538, 12.999], [4.643, 0.535, 12.389], [3.148, 3.922, 17.098], [8.249, 9.69, 11.403], [4.472, 5.558, 18.389], [4.63, 3.129, 12.729], [6.013, 9.273, 13.069], [6.237, 6.575, 13.753], [9.832, 1.552, 17.664], [4.604, 5.968, 15.133], [9.909, 0.345, 15.683], [6.324, 3.587, 14.672], [0.282, 4.775, 15.025], [8.092, 5.114, 18.316], [8.293, 2.613, 13.437], [9.307, 3.448, 16.269], [1.388, 5.04, 10.049], [1.083, 6.165, 13.321], [5.457, -0.33, 16.166]]}, "run_times": ["melt and quench of 2 cells with the learned potential PET-MAD, 64 runs (168 atoms): 3,001 to 10,819 s each on 4 vCPUs (AMD EPYC, Intel Xeon).", "r²SCAN relaxation, 126 runs (168 atoms): 140 to 1,086 s each on 16 vCPUs (AMD EPYC, Intel Xeon).", "HSE06 single point, 4 runs (168 atoms): 629 to 934 s each on 16 vCPUs (AMD EPYC, Intel Xeon)."]}